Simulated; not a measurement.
{"material": "amorphous SiO₂/largely crystalline HfO₂ with an oxide layer of 50% Dy and 50% V", "family": "dipole layers between amorphous silica and largely crystalline hafnia", "design": {"dopant": "Dy", "codopant": "V", "share": 50}, "added_cations_1e14_per_cm2": {"Dy": 3.63, "V": 3.63}, "method": "Learned potentials made this structure. NEP89 quenched the two films, and PET-MAD relaxed them, and then, with every mass set to 25 u, melted the middle of the stack at 5000 K, held it at 3200 K for 4.5 ps, cooled it to 1400 K in 9 ps and then to 100 K, and relaxed it. r²SCAN in our DFT code at 500 eV (PAW, Γ point, dipole correction) then relaxed it for up to 12 steps, towards 0.12 eV/Å. Atoms tagged 0 stayed where the potentials put them, and those tagged 2 moved as one body. The undoped stacks' and crystalline oxides' values were calculated beforehand in our DFT code, with the same PAW files. A threshold shift is the vacuum step of a blank, which is the same stack with a layer of HfO₂, less this stack's. The learned potential is poor for open 4f shells, so it melted Y in place of Dy, and only the DFT relaxation tells the two apart. There Dy is trivalent, with its 4f electrons held in the core, so their levels are left out of the gap.", "check_against_measurements": "This method missed its check: for six elements, differences between mean shifts were 0.32 V off, where 0.25 was allowed and predicting no change gives 0.44. That supports a large change's direction, and not its size. The other quantities are unchecked. Measured with Dy alone, in other stacks: about −0.25 V from a 1 nm cap, of which an unknown share reached the interface (Van Elshocht et al., Journal of Vacuum Science and Technology B 27, 209, 2009). No measured shift was compared for V.", "limits": "There is no silicon channel, gate metal or fixed charge, and the layer was put at the interface by hand. The potentials have no explicit long-range electrostatics. PET-MAD's energies favour large dipoles more than r²SCAN's do, so it probably exaggerates differences between layers. The slab's free faces can set its gap. The melt's height is fixed by an assumed volume for each oxide, which the added thickness mostly repeats.", "note": "This is one small glass. Its step scatters from glass to glass by 0.6 to 1.2 V, depending on the layer, so only the mean of many is a prediction. A state's shares are as our DFT code divides it among the atoms, and another division would give other shares.", "caution": "Some of these results are doubtful; see the notes after them.", "zero_of_the_shifts": "The blank only adds HfO₂ to HfO₂, which should shift nothing, yet its vacuum step lies 0.26 ± 0.05 V from that of the stack with no layer, for an unknown cause. So the zero of these shifts is unsure by about that much, and those from the blank were mostly more negative than the measured ones.", "threshold_shift_of_all_cells_V": {"mean": -0.297, "standard_error": 0.083, "cells": 126, "mean_from_the_stack_with_no_layer": -0.037}, "r2SCAN": {"vacuum_step_hafnia_less_silica_eV": -2.62, "slab_gap_eV": 1.367, "highest_filled_state_shares": {"Si": 0.03, "O": 0.96, "Hf": 0.0, "Dy": 0.01, "V": 0.0}, "lowest_empty_state_shares": {"Si": 0.0, "O": 0.27, "Hf": 0.01, "Dy": 0.01, "V": 0.71}, "threshold_shift_V": 1.141, "largest_force_left_eV_per_angstrom": 0.09, "dopants": {"Dy": {"effective_coordination_number": 5.12, "oxygen_bond_angstrom": 2.236, "share_of_its_oxygens_on_Si": 0.5, "share_of_its_oxygens_on_Hf": 0.17}, "V": {"effective_coordination_number": 4.01, "oxygen_bond_angstrom": 1.723, "share_of_its_oxygens_on_Si": 0.25, "share_of_its_oxygens_on_Hf": 0.31}}, "Si_O_Si_bridges": 42, "oxygens_on_one_Si": 12, "O_O_bonds": 0}, "structure_from_the_learned_potentials": {"cell_angstrom": [10.5, 10.5, 30.0], "elements": "Si O Si O O O O O O Si O O Si O O O Si O O O Si O O O Si O O O O O Si O Si Si Si Si Si Si O O O O O Si Si O O O Si O O Si O Si Si O O Si O Si O O O O Si O O O O O Si O O Hf O O O O O O O O Hf Hf O Hf O O Hf O O O O O O O O O Hf Hf Hf Hf Hf Hf Hf O Hf O O O O O Hf Hf Hf Hf O O O Hf O O O Hf O O O Hf O O O O O Hf Hf O O O O Hf O Hf O O O O O Dy Dy O Dy Dy V O O V O O O V O O O O O V O O", "tags": "001010011000010001111111000001010000111000110110110101100110010001101110211221221112112121212112221212111221111211212211222211222212122112121221111111111111111111111111", "positions_angstrom": [[4.132, 8.754, 6.067], [2.688, 8.373, 5.366], [0.053, 9.932, 13.591], [7.721, 10.191, 6.429], [7.127, 9.425, 16.507], [3.812, 10.216, 6.675], [1.936, 1.716, 6.186], [2.282, 0.62, 10.866], [4.792, 9.521, 12.504], [5.612, 3.394, 6.779], [0.353, 2.418, 8.276], [10.269, 0.332, 6.782], [8.254, 7.881, 8.603], [9.351, 3.037, 10.42], [8.756, 3.938, 8.038], [3.432, 5.638, 8.486], [9.342, 2.672, 8.869], [9.593, 2.706, 14.92], [4.554, 4.559, 10.532], [6.765, 3.046, 10.721], [3.863, 5.668, 13.732], [8.05, 5.181, 11.456], [8.442, 3.113, 12.818], [1.952, 5.843, 10.314], [0.407, 1.832, 6.737], [3.043, 1.366, 8.455], [9.001, 9.326, 8.586], [4.945, 4.82, 6.356], [0.233, 7.231, 5.687], [8.49, 6.892, 15.387], [9.237, 6.753, 6.126], [3.188, 8.045, 9.957], [8.638, 3.799, 6.411], [2.546, 6.866, 9.111], [3.883, 5.871, 6.931], [1.753, 7.31, 6.213], [2.938, 4.664, 10.917], [8.231, 8.0, 14.224], [4.56, 1.938, 10.346], [9.83, 2.774, 5.91], [2.514, 5.866, 6.035], [5.71, 3.415, 8.384], [1.606, 4.734, 17.096], [1.525, 5.427, 15.645], [7.04, 8.724, 6.209], [3.048, 4.95, 12.537], [0.788, 9.037, 12.527], [8.46, 1.379, 8.391], [5.362, 3.27, 9.966], [7.271, 1.416, 17.321], [4.424, 7.41, 6.956], [7.732, 6.763, 11.513], [5.634, 8.903, 5.405], [5.479, 8.166, 12.913], [8.122, 3.579, 11.307], [9.16, 6.843, 7.748], [8.917, 5.226, 5.698], [2.961, 1.766, 10.04], [8.178, 7.403, 10.119], [3.354, 1.25, 6.887], [6.888, 8.104, 7.731], [8.606, 7.111, 12.865], [7.098, 3.296, 6.114], [4.581, 2.198, 6.375], [8.854, 0.055, 7.541], [0.449, 0.084, 19.488], [6.665, 8.427, 14.046], [1.863, 7.658, 7.832], [6.23, 7.249, 11.769], [4.23, 7.209, 13.383], [8.824, 1.802, 13.815], [8.114, 7.74, 5.463], [9.145, 1.549, 24.58], [6.726, 1.598, 19.251], [8.026, 5.067, 20.959], [6.336, 1.547, 24.63], [9.146, 5.052, 24.578], [8.007, 8.489, 20.96], [1.406, 3.298, 22.819], [3.901, 8.548, 24.581], [2.768, 8.581, 20.948], [0.037, 8.372, 20.562], [1.601, 8.684, 19.181], [10.44, 10.296, 24.207], [5.327, 1.549, 20.846], [4.164, 3.304, 20.527], [3.896, 1.554, 24.576], [5.274, 5.095, 20.612], [7.773, 1.549, 23.107], [5.693, 5.064, 17.128], [3.937, 6.797, 22.621], [0.086, 2.792, 19.036], [9.152, 8.55, 24.581], [5.403, 6.963, 18.92], [0.061, 5.038, 20.477], [3.893, 5.052, 24.582], [6.335, 5.047, 24.632], [3.931, 3.305, 22.621], [6.624, 8.492, 19.366], [5.19, 6.798, 24.207], [6.492, 5.114, 18.99], [2.524, 5.05, 23.105], [9.273, 3.447, 20.473], [9.329, 6.707, 20.401], [4.076, 6.821, 20.51], [6.656, 3.299, 22.818], [10.443, 6.798, 24.203], [0.61, 4.878, 14.472], [8.178, 10.073, 18.994], [8.299, 1.529, 20.807], [2.78, 3.366, 19.049], [9.182, 3.297, 22.624], [1.606, 5.082, 19.074], [1.778, 1.574, 18.982], [7.773, 5.049, 23.107], [4.227, 10.33, 20.555], [9.185, 10.297, 22.623], [1.086, 5.049, 24.628], [0.687, 6.873, 16.019], [9.409, 10.082, 20.585], [1.086, 1.548, 24.634], [6.342, 8.55, 24.633], [6.659, 10.298, 22.815], [5.185, 3.299, 24.205], [3.003, 5.73, 15.103], [2.739, 1.567, 20.933], [6.661, 6.8, 22.82], [5.193, 10.297, 24.205], [1.409, 10.299, 22.819], [3.936, 10.295, 22.624], [5.305, 8.546, 20.869], [9.186, 6.8, 22.621], [9.46, 8.533, 17.287], [2.528, 8.55, 23.107], [2.522, 1.549, 23.108], [3.795, 10.271, 15.736], [2.779, 5.078, 20.946], [1.412, 6.8, 22.813], [0.112, 6.712, 18.611], [10.436, 3.297, 24.207], [8.0, 3.502, 18.921], [7.777, 8.549, 23.108], [1.092, 8.547, 24.63], [2.63, 6.847, 19.046], [7.438, 3.878, 15.572], [7.456, 1.115, 14.241], [2.943, 10.29, 19.034], [9.046, 4.862, 14.302], [5.927, 0.597, 15.579], [5.679, 10.294, 19.025], [2.765, 9.252, 11.638], [9.098, 2.76, 17.005], [9.779, 6.748, 16.944], [9.86, 0.814, 13.057], [5.533, 3.191, 18.994], [2.179, 10.358, 16.146], [1.717, 9.065, 17.168], [1.92, 1.347, 17.009], [1.189, 10.351, 14.717], [5.778, 4.132, 15.692], [7.922, 6.769, 18.933], [9.653, 0.61, 16.655], [5.253, 4.919, 14.17], [2.319, 3.235, 10.448], [5.044, 2.649, 15.848], [8.561, 9.988, 17.204], [9.292, 9.186, 14.367], [9.384, 5.104, 16.871]]}, "structure_after_r2SCAN": {"cell_angstrom": [10.5, 10.5, 30.0], "elements": "Si O Si O O O O O O Si O O Si O O O Si O O O Si O O O Si O O O O O Si O Si Si Si Si Si Si O O O O O Si Si O O O Si O O Si O Si Si O O Si O Si O O O O Si O O O O O Si O O Hf O O O O O O O O Hf Hf O Hf O O Hf O O O O O O O O O Hf Hf Hf Hf Hf Hf Hf O Hf O O O O O Hf Hf Hf Hf O O O Hf O O O Hf O O O Hf O O O O O Hf Hf O O O O Hf O Hf O O O O O Dy Dy O Dy Dy V O O V O O O V O O O O O V O O", "tags": "001010011000010001111111000001010000111000110110110101100110010001101110211221221112112121212112221212111221111211212211222211222212122112121221111111111111111111111111", "positions_angstrom": [[4.132, 8.754, 6.067], [2.688, 8.373, 5.366], [-0.074, 9.827, 13.648], [7.721, 10.191, 6.429], [6.816, 9.298, 16.541], [3.812, 10.216, 6.675], [1.936, 1.716, 6.186], [2.281, 0.604, 10.879], [4.704, 9.424, 12.555], [5.612, 3.394, 6.779], [0.353, 2.418, 8.276], [10.269, 0.332, 6.782], [8.254, 7.881, 8.603], [9.325, 3.017, 10.431], [8.756, 3.938, 8.038], [3.432, 5.638, 8.486], [9.342, 2.672, 8.869], [9.378, 2.589, 14.973], [4.489, 4.561, 10.545], [6.72, 3.118, 10.708], [3.673, 5.591, 13.734], [8.086, 5.133, 11.616], [8.318, 2.965, 12.814], [1.909, 5.835, 10.284], [0.407, 1.832, 6.737], [3.043, 1.366, 8.455], [9.001, 9.326, 8.586], [4.945, 4.82, 6.356], [0.233, 7.231, 5.687], [8.337, 6.758, 15.368], [9.237, 6.753, 6.126], [3.175, 8.029, 9.99], [8.638, 3.799, 6.411], [2.546, 6.866, 9.111], [3.883, 5.871, 6.931], [1.753, 7.31, 6.213], [2.864, 4.639, 10.889], [8.119, 7.913, 14.233], [4.535, 1.953, 10.365], [9.83, 2.774, 5.91], [2.514, 5.866, 6.035], [5.71, 3.415, 8.384], [1.416, 4.631, 17.13], [1.333, 5.312, 15.672], [7.04, 8.724, 6.209], [2.89, 4.875, 12.525], [0.71, 8.977, 12.585], [8.46, 1.379, 8.391], [5.315, 3.291, 9.951], [6.914, 1.282, 17.363], [4.424, 7.41, 6.956], [7.704, 6.72, 11.518], [5.634, 8.903, 5.405], [5.384, 8.049, 12.916], [8.096, 3.536, 11.321], [9.16, 6.843, 7.748], [8.917, 5.226, 5.698], [2.944, 1.748, 10.033], [8.132, 7.332, 10.107], [3.354, 1.25, 6.887], [6.888, 8.104, 7.731], [8.558, 7.149, 12.846], [7.098, 3.296, 6.114], [4.581, 2.198, 6.375], [8.854, 0.055, 7.541], [0.076, -0.059, 19.596], [6.544, 8.301, 14.079], [1.863, 7.658, 7.832], [6.179, 7.143, 11.792], [4.127, 7.097, 13.369], [8.654, 1.676, 13.842], [8.114, 7.74, 5.463], [8.767, 1.402, 24.645], [6.345, 1.464, 19.285], [7.646, 4.915, 21.025], [5.958, 1.4, 24.695], [8.768, 4.905, 24.642], [7.619, 8.344, 21.025], [1.028, 3.151, 22.883], [3.523, 8.401, 24.646], [2.383, 8.439, 21.019], [-0.358, 8.221, 20.621], [1.214, 8.532, 19.249], [10.062, 10.149, 24.272], [4.954, 1.414, 20.903], [3.789, 3.163, 20.589], [3.518, 1.407, 24.641], [4.889, 4.951, 20.673], [7.395, 1.402, 23.172], [5.441, 4.916, 17.156], [3.559, 6.65, 22.686], [-0.307, 2.624, 19.082], [8.774, 8.403, 24.646], [5.029, 6.814, 18.98], [-0.323, 4.881, 20.496], [3.515, 4.905, 24.646], [5.957, 4.9, 24.696], [3.553, 3.158, 22.686], [6.245, 8.343, 19.422], [4.812, 6.651, 24.272], [6.128, 4.972, 19.057], [2.147, 4.902, 23.17], [8.884, 3.3, 20.513], [8.963, 6.553, 20.441], [3.705, 6.679, 20.571], [6.278, 3.152, 22.882], [10.065, 6.651, 24.267], [0.422, 4.744, 14.509], [7.813, 9.906, 19.043], [7.905, 1.383, 20.862], [2.396, 3.216, 19.134], [8.804, 3.15, 22.688], [1.251, 4.953, 19.112], [1.394, 1.43, 19.058], [7.395, 4.902, 23.172], [3.858, 10.187, 20.62], [8.807, 10.15, 22.688], [0.708, 4.902, 24.693], [0.478, 6.742, 16.067], [9.016, 9.928, 20.647], [0.708, 1.4, 24.699], [5.964, 8.403, 24.697], [6.281, 10.15, 22.88], [4.808, 3.152, 24.27], [2.787, 5.686, 15.092], [2.36, 1.423, 21.01], [6.283, 6.653, 22.885], [4.815, 10.15, 24.27], [1.031, 10.152, 22.884], [3.558, 10.148, 22.689], [4.93, 8.398, 20.928], [8.808, 6.653, 22.686], [9.124, 8.362, 17.368], [2.15, 8.403, 23.172], [2.144, 1.402, 23.172], [3.567, 10.148, 15.879], [2.392, 4.943, 21.008], [1.034, 6.653, 22.878], [-0.216, 6.593, 18.661], [10.058, 3.15, 24.272], [7.63, 3.378, 18.958], [7.4, 8.402, 23.173], [0.715, 8.4, 24.695], [2.277, 6.716, 19.114], [7.223, 3.789, 15.563], [7.286, 1.0, 14.283], [2.568, 10.148, 19.122], [8.871, 4.715, 14.271], [5.682, 0.453, 15.543], [5.313, 10.152, 19.098], [2.684, 9.223, 11.653], [8.746, 2.614, 17.033], [9.531, 6.605, 16.93], [9.705, 0.691, 13.111], [5.154, 3.055, 19.05], [1.94, 10.237, 16.261], [1.399, 8.94, 17.245], [1.624, 1.222, 17.103], [1.012, 10.278, 14.808], [5.556, 4.012, 15.702], [7.55, 6.618, 19.004], [9.327, 0.482, 16.765], [5.033, 4.799, 14.201], [2.268, 3.21, 10.407], [4.843, 2.518, 15.824], [8.246, 9.824, 17.268], [9.182, 9.084, 14.461], [9.154, 4.966, 16.923]]}, "notes_on_the_results": {"known_limit": "Where our DFT code holds a lanthanide's 4f shell in the core, it uses pslibrary's PAW files with an added f projector. That projector was set by agreement with VASP, so a repeat in VASP isn't wholly independent. "}, "run_times": ["melt and quench of 2 cells with the learned potential PET-MAD, 64 runs (168 atoms): 2,543 to 5,725 s each on 4 vCPUs (AMD EPYC, Intel Xeon).", "r²SCAN relaxation in our DFT code, 128 runs (168 atoms): 115 to 1,198 s each on 16 vCPUs (AMD EPYC, Intel Xeon).", "HSE06 single point in our DFT code, 4 runs (168 atoms): 693 to 1,513 s each on 16 vCPUs (AMD EPYC, Intel Xeon)."]}